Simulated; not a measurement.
{"series": "Guests making the same hops into vacancies of amorphous WN, in which only the guest changes", "guest": "Ga", "host": "amorphous WN", "what": "One Ga atom on a site of W, hopping into a vacancy of that site's element beside it. A real glass needn't diffuse by vacancies, which can close up, above all when it's warm.", "method": "Plane-wave PAW DFT in our DFT code, in neutral cells at the host's own lattice, with a Gaussian smearing of 0.1 eV and no vibrational terms. r²SCAN relaxed the atoms to about 0.025 eV/Å, and ran climbing-image elastic bands to 0.06, at the one k-point (¼, ¼, ¼) and without the program's default test that a top has only one unstable direction. Its energies are single points with a search for lower electronic states, on a shifted 2×2×2 mesh, with a smooth cutoff centred on 510 eV, and are extrapolated to no smearing. PBEsol and RPBE have the same structures, scaled to the host's volume in that functional, with no relaxation or search of their own, so a very low barrier can come out negative. They start from r²SCAN's state, or for a foreign guest from V to Ni afresh, with a moment on it.", "search": "The learned potential PET-MAD-S 1.6 tried 24 random vacancies, each with up to three of its nearest like atoms. 24 stayed open at both ends of a hop with a barrier, and each took its easiest such hop. r²SCAN ran 12 of them for the host's own atom, and these are among those that it confirmed. So they aren't a fair sample of all its sites, and probably favour that atom over a guest. A guest starts from that atom's band. The potential also relaxed three bowed paths for it, and r²SCAN ran the lowest that went another way, if that was about as low. Other neighbours' hops, and the vacancy's way back round the guest, weren't tried.", "definitions": "The substitution energy is that of exchanging a host atom for the guest, with both elements as reservoirs. It and the binding count from any lower state to which the host relaxed once its atom was put back (host_settled_by_eV). A vacancy's formation energy is against its own element too. The binding is positive where the guest makes the vacancy cheaper to form. The barrier is the path's top over its start. The activation over the host's own atom is the guest's barrier, less that atom's on the same hop and less the binding. An element's reference is its crystal, relaxed in each functional: orthorhombic (α) Ga; body-centred cubic W. A rate is (kT/h) exp(−barrier/kT), with that prefactor assumed, for a guest that is already at the start. It ignores the hop back, and so is no rate of diffusion. Neighbours lie within 0.45 Å of the sum of the two covalent radii. Charges and volumes are Bader's, and are null where the program warned of unstable basins at or beside the guest, and for Be, whose charges proved erratic. Moments are Hirshfeld's, and in a host that is otherwise no magnet a small one on the cell alone may be an artefact. atoms_near lists those within 3.6 Å of the guest, by their x, y and z from it in Å. band is at the one k-point, and gives each image's distance of the guest from its start in Å, and its energy in eV. Of the other bands, an unfinished one was usually stopped as too high, so its top is no saddle, and one to no well ends under 0.05 eV below its top. band's_warnings are the program's own codes. estimated_change_at_a_relaxed_volume_eV comes from the pressures and the bulk modulus, and isn't included in any value.", "lab_check": "This sort of host hasn't been checked. In metallic glasses, changes between guests in the main method's mean activation over the host's own atom missed those in measured activation energies of diffusion by 105% of their size.", "known_errors": "Sites differ, and one guest's barriers in one host scatter by a median 60% of their mean. A missed path leaves a barrier too high. Twice as many bowed paths from another seed moved 48 barriers by a mean of 0.000 eV (0.0% of their mean size). Going from the one k-point to the mesh moved 1309 barriers of voids and vacancies by a mean of 0.05 eV (5% of their mean size), and a 3×3×3 mesh then moved 16 voids' barriers by a mean of 0.02 eV (1% of their mean size). VASP's r²SCAN, on the same structures, differed from 23 barriers by a mean of 0.005 eV (0.5% of their mean size). The test of a top's order left 13 voids' barriers unchanged, 12 of them in metallic glasses. Three more, in trial cells of nitrides, gave no comparison, as the repeat found a lower start. No larger cell was tried.", "the_host": {"cells": "3 periodic cells with no surface, chosen from four or five for a low energy and no strong Bragg peak, though so small a cell can be partly ordered or demixed. Learned potentials quenched them from the melt (NEP89, under 1 GPa, at about 200 and 500 K/ps; PET-MAD-S 1.6 at about 300 K/ps), with springs to keep hot anions from pairing. The learned PET-MAD-S 1.6 annealed each briefly and kept whichever of 360 or more local disturbances, swaps of unlike atoms among them, lowered it, and r²SCAN relaxed it to about zero stress. Such a glass can still settle further, and a deposited film can be more porous, less pure or crystalline.", "atoms_in_a_cell": {"N": 56, "W": 56}, "in_r²SCAN_without_spin": {"density_g_cm3": 14.01, "one_cell's_rough_bulk_modulus_GPa": 280, "states_at_the_Fermi_level_per_eV_and_atom": 0.3, "mean_Bader_charges_e": {"N": -1.47, "W": 1.47}}}, "over_the_hops": {"on_W_sites": {"substitution_energy_eV": {"count": 4, "mean": {"r²SCAN": 1.03, "PBEsol": 1.24, "RPBE": 1.06}, "r²SCAN's_range": [0.52, 1.64], "r²SCAN's_standard_error": 0.23, "methods'_agreement_beyond_0.05_eV": {"on_each_member's_sign": {"agree": 4, "disagree": 0}, "on_each_pair's_order": {"agree": 6, "disagree": 0}}}, "binding_to_the_vacancy_eV": null, "barrier_eV": {"count": 1, "mean": {"r²SCAN": 0.19, "PBEsol": 0.22, "RPBE": 0.24}, "methods'_agreement_beyond_0.05_eV": {"on_each_member's_sign": {"agree": 1, "disagree": 0}}}, "activation_over_the_host's_own_atom_eV": null}}, "hops": [{"hop": 1, "cell": 1, "between_sites_of": "W", "no_barrier": "From both sites the guest relaxed to within 1 Å of one place, so it makes no hop between them.", "no_binding": "The guest's places with and without the vacancy are 2.4 Å apart, so the difference between two sites would count as binding.", "doubts": ["At the start, the guest lies over 1 Å from its place in the hop of the host's own atom."], "substitution_energy_eV": {"r²SCAN": 0.87, "PBEsol": 1.12, "RPBE": 0.82}, "barrier_of_the_host's_own_atom_eV": {"r²SCAN": 0.86, "PBEsol": 0.86, "RPBE": 0.79}, "vacancy's_formation_energy_with_no_guest_eV": {"PBEsol": 2.28, "RPBE": 1.37}, "in_r²SCAN": {"with_no_vacancy": {"distance_from_the_site_Å": 0.3, "neighbours": {"N": {"count": 2, "shortest_Å": 2.06, "mean_Å": 2.18}, "W": {"count": 8, "shortest_Å": 2.72, "mean_Å": 2.9}}, "charge_e": 0.56, "volume_Å³": 12.4, "moment_μB": 0.0}, "at_the_start": {"neighbours": {"N": {"count": 4, "shortest_Å": 1.91, "mean_Å": 1.99}, "W": {"count": 4, "shortest_Å": 2.82, "mean_Å": 2.92}}, "charge_e": 1.54, "volume_Å³": 9.4, "moment_μB": 0.0, "atoms_near": "N -1.05 -0.14 -1.59; N 1.00 1.48 -0.87; N -1.59 0.45 1.14; N 1.78 -0.95 0.46; W -1.07 -0.75 2.50; W 1.64 0.08 2.35; W 2.70 0.98 -0.14; N -1.30 -2.68 -0.45; W -0.22 2.08 -2.30; N -1.63 2.53 -0.86; N 0.13 1.15 3.06; N 1.77 -1.71 -2.18; W 0.20 -1.17 -3.12; W -2.89 0.87 -1.44; W 0.61 -3.27 -0.94; W -2.39 -1.72 -1.86; W 1.46 -2.61 1.81"}}}, {"hop": 2, "cell": 1, "between_sites_of": "W", "no_barrier": "From both sites the guest relaxed to within 1 Å of one place, so it makes no hop between them.", "left_the_site": "With no vacancy beside it, the guest slid 1.1 Å off the site.", "no_binding": "The guest's places with and without the vacancy are 2.3 Å apart, so the difference between two sites would count as binding.", "doubts": ["At the start, the guest lies over 1 Å from its place in the hop of the host's own atom."], "substitution_energy_eV": {"r²SCAN": 1.09, "PBEsol": 1.22, "RPBE": 1.02}, "barrier_of_the_host's_own_atom_eV": {"r²SCAN": 0.85, "PBEsol": 0.78, "RPBE": 0.73}, "vacancy's_formation_energy_with_no_guest_eV": {"r²SCAN": 1.59, "PBEsol": 1.97, "RPBE": 1.27}, "in_r²SCAN": {"with_no_vacancy": {"distance_from_the_site_Å": 1.1, "neighbours": {"N": {"count": 2, "shortest_Å": 1.95, "mean_Å": 1.96}, "W": {"count": 8, "shortest_Å": 2.67, "mean_Å": 3.02}}, "charge_e": 0.98, "volume_Å³": 11.7, "moment_μB": 0.0}, "at_the_start": {"neighbours": {"N": {"count": 3, "shortest_Å": 1.9, "mean_Å": 1.98}, "W": {"count": 3, "shortest_Å": 2.76, "mean_Å": 2.94}}, "charge_e": 1.16, "volume_Å³": 11.9, "moment_μB": 0.0, "atoms_near": "N 0.15 -1.07 1.56; N 0.13 -1.42 -1.43; N -1.92 0.63 0.09; W -0.03 0.12 -2.76; W 0.61 2.69 -0.81; N 2.49 0.44 1.71; N -1.87 -2.44 0.08; N -0.30 2.89 1.16; W 1.51 2.16 1.77; W -2.04 2.60 0.14; W 0.02 -3.10 1.32; W -0.75 -0.93 3.26; W -3.01 0.59 -1.68; W 3.24 1.33 0.08; N -2.06 0.55 2.86; N 0.44 2.25 -2.74; W -1.41 -2.44 -2.21"}}}, {"hop": 3, "cell": 2, "between_sites_of": "W", "no_binding": "The guest's places with and without the vacancy are 2.0 Å apart, so the difference between two sites would count as binding.", "doubts": ["At the start, the guest lies over 1 Å from its place in the hop of the host's own atom."], "barrier_eV": {"r²SCAN": 0.19, "PBEsol": 0.22, "RPBE": 0.24}, "end_over_start_eV": {"r²SCAN": -0.25, "PBEsol": -0.15, "RPBE": -0.12}, "substitution_energy_eV": {"r²SCAN": 0.52, "PBEsol": 0.7, "RPBE": 0.76}, "barrier_of_the_host's_own_atom_eV": {"r²SCAN": 1.75, "PBEsol": 1.77, "RPBE": 1.7}, "vacancy's_formation_energy_with_no_guest_eV": {"r²SCAN": 1.21, "PBEsol": 1.61, "RPBE": 0.85}, "barrier_in_VASP_on_the_same_structures_eV": {"r²SCAN": 0.2}, "log10_of_the_hop's_rate_per_s": {"100 °C": {"r²SCAN": 10.4, "PBEsol": 9.9, "RPBE": 9.7, "spread": 0.7}, "400 °C": {"r²SCAN": 11.8, "PBEsol": 11.5, "RPBE": 11.4, "spread": 0.4}}, "in_r²SCAN": {"with_no_vacancy": {"distance_from_the_site_Å": 0.5, "neighbours": {"N": {"count": 4, "shortest_Å": 1.91, "mean_Å": 1.97}, "W": {"count": 6, "shortest_Å": 2.86, "mean_Å": 3.06}}, "charge_e": 1.66, "volume_Å³": 8.8, "moment_μB": 0.0}, "at_the_start": {"neighbours": {"N": {"count": 4, "shortest_Å": 1.86, "mean_Å": 2.03}, "W": {"count": 3, "shortest_Å": 2.85, "mean_Å": 2.92}}, "charge_e": 1.51, "volume_Å³": 10.3, "moment_μB": 0.0, "atoms_near": "N -1.62 0.02 0.93; N 0.96 1.59 0.48; N 1.60 -0.92 1.12; N -0.19 0.34 -2.15; W 1.40 -2.47 -0.12; W 0.58 -1.58 -2.30; W 2.78 0.83 0.93; N 2.39 -0.67 -2.26; N -2.54 -2.23 0.04; N -1.53 -1.73 -2.47; W -2.86 -1.02 1.59; N -0.10 -3.40 0.50; W 0.41 2.68 2.15"}, "at_the_top": {"neighbours": {"N": {"count": 3, "shortest_Å": 1.82, "mean_Å": 1.87}, "W": {"count": 2, "shortest_Å": 3.12, "mean_Å": 3.2}}, "charge_e": 1.67, "volume_Å³": 10.0, "moment_μB": 0.0, "atoms_near": "N -1.28 -0.54 1.18; N 1.32 1.13 0.69; N 0.13 -0.14 -1.92; N -1.49 2.24 -0.11; N 1.99 -1.43 1.30; W 0.95 -2.08 -2.12; W -1.72 -0.12 -2.79; W 3.11 0.29 1.13; W 0.80 2.21 2.35; W 1.09 1.27 -2.94; N -1.15 -2.25 -2.27; W 1.77 -2.92 0.08; W 2.21 2.52 -0.76; W -2.53 -1.59 1.82; N -2.20 -2.76 0.25; N -3.26 -0.44 -1.42"}, "moving_most_across_the_top": "the guest", "at_the_end": {"neighbours": {"N": {"count": 4, "shortest_Å": 1.85, "mean_Å": 1.93}, "W": {"count": 3, "shortest_Å": 3.13, "mean_Å": 3.19}}, "volume_Å³": 9.0, "moment_μB": 0.0}, "jump_Å": 1.3, "neighbours_left_behind": 4, "other_atoms_that_moved_over_1_Å": [], "band": [[0.0, 0.0], [0.0, 0.01], [0.0, 0.01], [0.1, -0.01], [0.3, 0.06], [0.5, 0.15], [0.7, 0.2], [0.9, 0.08], [1.1, -0.14], [1.3, -0.2]], "band's_warnings": ["neb_end_point"], "moved_with_spin": false, "rise_in_the_cell's_pressure_from_start_to_top_GPa": -0.12, "estimated_change_at_a_relaxed_volume_eV": {"barrier": 0.0}}}, {"hop": 4, "cell": 3, "between_sites_of": "W", "no_barrier": "From both sites the guest relaxed to within 1 Å of one place, so it makes no hop between them.", "no_binding": "The guest's places with and without the vacancy are 2.0 Å apart, so the difference between two sites would count as binding.", "doubts": ["At the start, the guest lies over 1 Å from its place in the hop of the host's own atom."], "substitution_energy_eV": {"r²SCAN": 1.64, "PBEsol": 1.91, "RPBE": 1.64}, "barrier_of_the_host's_own_atom_eV": {"r²SCAN": 1.4, "PBEsol": 1.37, "RPBE": 1.48}, "vacancy's_formation_energy_with_no_guest_eV": {"r²SCAN": 0.33, "PBEsol": 0.96, "RPBE": -0.12}, "in_r²SCAN": {"with_no_vacancy": {"distance_from_the_site_Å": 0.2, "neighbours": {"N": {"count": 5, "shortest_Å": 1.91, "mean_Å": 2.04}, "W": {"count": 4, "shortest_Å": 2.55, "mean_Å": 2.89}}, "charge_e": 1.6, "volume_Å³": 8.3, "moment_μB": 0.0}, "at_the_start": {"neighbours": {"N": {"count": 4, "shortest_Å": 1.9, "mean_Å": 1.92}, "W": {"count": 3, "shortest_Å": 3.04, "mean_Å": 3.09}}, "charge_e": 1.76, "volume_Å³": 8.5, "moment_μB": 0.0, "atoms_near": "N 1.18 -0.15 -1.48; N 0.72 1.60 0.73; N -1.61 0.33 -1.00; N -1.17 -1.09 1.14; N 1.44 -0.96 1.72; W -2.97 -0.34 0.58; N 1.23 -2.79 -0.19; W 0.12 -2.57 1.72; W 2.54 0.86 1.61; N -0.69 -2.15 -2.35; W 0.12 2.31 2.49; W 0.66 -0.89 -3.24; W -2.01 -0.49 -2.75; W 3.06 0.19 -1.71; W -2.53 2.06 -1.39; W 1.01 3.38 -0.39; N -1.11 3.37 -0.48"}}}], "run_times": ["r²SCAN relaxations and elastic bands in our DFT code, for a hop into a vacancy, 4 runs (111 atoms): 33 to 55 s each on one H200.", "searches for lower electronic states, and single points in r²SCAN, PBEsol and RPBE, in our DFT code, 5 runs (111 to 112 atoms): 30 to 101 s each on one H200.", "a search for paths on the learned potential PET-MAD-S 1.6, 4 runs (111 atoms): 52 to 322 s each on 4 vCPUs (AMD EPYC).", "r²SCAN relaxations and elastic bands in our DFT code, for a hop into a vacancy, 4 runs (111 atoms): 162 to 563 s each on 16 vCPUs (AMD EPYC, Intel Xeon 6975P-C).", "searches for lower electronic states, and single points in r²SCAN, PBEsol and RPBE, in our DFT code, 8 runs (111 to 112 atoms): 476 to 3,035 s each on 16 vCPUs (AMD EPYC, AMD EPYC 9755, Intel Xeon, Intel Xeon 6975P-C).", "r²SCAN relaxations in our DFT code, of a guest on the host's site, 4 runs (112 atoms): 100 to 289 s each on 8 vCPUs (AMD EPYC).", "r²SCAN relaxation of an element's crystal in our DFT code, 2 runs (1 to 4 atoms): 9 to 23 s each on 8 vCPUs (AMD EPYC).", "PBEsol relaxation of an element's crystal in our DFT code, 2 runs (1 to 4 atoms): 7 to 18 s each on 8 vCPUs (AMD EPYC).", "RPBE relaxation of an element's crystal in our DFT code, 2 runs (1 to 4 atoms): 8 to 18 s each on 8 vCPUs (AMD EPYC).", "searches for lower electronic states, and single points in r²SCAN, PBEsol and RPBE, in our DFT code, 2 runs (112 atoms): 30 to 36 s each on one H100."]}